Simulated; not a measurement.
{"formula": "RbCoRhS3", "space_group": "P2_1/m", "property": "relaxed structure and formation energy", "method": {"name": "r²SCAN", "program": "dft", "known_error": "On compounds other than oxides and halides in our tests, it missed measured formation enthalpies by 0.06 eV per atom and volumes by 1.6% on average. Its competing phases and elements may have used any of our builds. Put on one zero, their energies agreed within 0.13 meV per atom in nine of ten, but about one magnetic run in fifty ended in another state."}, "notes": ["A learned potential took the relaxation's first steps, and DFT finished it. No distortion of lower symmetry was looked for, except any that an order of spins or orbitals brings, so the crystal may be unstable against one.", "The hull is built from a list of measured and predicted phases of these elements, in the same method. Most of those were relaxed by a learned potential and then loosely by DFT, which in a few left the potential's cell as it was.", "In our tests the cohesive energies of 22 transition metals missed by 0.4 eV per atom on average, and a compound carries its elements' errors in proportion.", "A label such as S1 counts that element's sites, in the structure's order.", "Our list of phases has no other structure of this formula, so none was compared.", "A non-collinear magnetic order, of which none was calculated, may be lower.", "Its gap is called direct or indirect in the zone of the magnetic cell, which is twice as large as the crystal's primitive cell and folds its bands.", "r²SCAN's large moments can open a gap in a chalcogenide or pnictide of Fe, Co or Ni that is really a metal, as FeSe is, though a real gap may also be over twice as wide.", "r²SCAN can choose the wrong magnetic order, or give one to a crystal that really has none."], "caution": "Some of these results are doubtful; see the notes after them.", "structure": {"cell": {"a": 8.352, "b": 3.648, "c": 9.323, "beta": 115.1}, "sites": [["Rb", "2e", 0.2346, 0.25, 0.2524], ["Co", "2e", 0.0846, 0.25, 0.5998], ["Rh", "2e", 0.6715, 0.25, 0.1511], ["S", "2e", 0.1354, 0.25, 0.8548], ["S", "2e", 0.5226, 0.25, 0.8723], ["S", "2e", 0.7784, 0.25, 0.4425]], "relaxed_in": "r²SCAN", "before_relaxation": {"source": "a calculated one from the Alexandria database", "space_group": "P2_1/m", "cell": {"a": 8.391, "b": 3.652, "c": 9.252, "beta": 115.81}, "sites": [["Rb", "2e", 0.2368, 0.25, 0.2553], ["Co", "2e", 0.0857, 0.25, 0.6036], ["Rh", "2e", 0.6822, 0.25, 0.1551], ["S", "2e", 0.1314, 0.25, 0.8558], ["S", "2e", 0.5158, 0.25, 0.8673], ["S", "2e", 0.7973, 0.25, 0.4508]]}}, "values": {"formation_energy_eV_per_atom": -0.784, "energy_above_hull_meV_per_atom": 12, "cohesive_energy_eV_per_atom": 4.08, "band_gap_eV": 0.7, "gap_is_direct": false, "least_direct_gap_eV": 0.78, "density_g_per_cm3": 4.43, "volume_Å3_per_atom": 21.44, "magnetic_order": "antiferromagnetic", "kind_of_order_is_decided_in_this_method": true, "net_moment_μB_per_formula_unit": 0.0, "dimensions_of_bonding": 3, "is_polar": false, "nearest_neighbours_Å": {"Co–S": 2.23, "Rh–S": 2.36, "Rb–S": 3.28}, "neighbours": {"Rb": "8 S (7 at 3.28 to 3.44 and 1 at 4.12 Å), 2 Rb at 3.65 Å and 3 Co (2 at 3.93 and 1 at 3.94 Å) [1 more S at 4.84 Å]", "Co": "4 S (1 at 2.23, 2 at 2.27 and 1 at 2.35 Å), 2 Co at 2.56 Å and 2 Rh at 2.98 Å [CoS₄ tetrahedron, angles 107 to 113°]", "Rh": "6 S at 2.36 to 2.47 Å and 2 Co at 2.98 Å [RhS₆ octahedron, angles 82 to 100°]", "S1": "1 Co at 2.23 Å, 2 Rh at 2.45 Å and 3 Rb (2 at 3.36 and 1 at 3.44 Å)", "S2": "3 Rh (1 at 2.36 and 2 at 2.39 Å) and 2 Rb at 3.28 Å", "S3": "3 Co (2 at 2.27 and 1 at 2.35 Å), 1 Rh at 2.47 Å and 3 Rb (2 at 3.42 and 1 at 4.12 Å)"}, "shortest_distances_of_other_pairs_Å": {"Rh–Rh": 3.55}, "lowest_mixture_of_other_formulas": [{"formula": "Rb2Co3S4", "space_group": "Ibam", "share_of_atoms": 0.5, "formation_energy_eV_per_atom": -0.843, "structure_is_from": "the Materials Project"}, {"formula": "RbRh5S8", "space_group": "C2/m", "share_of_atoms": 0.389, "formation_energy_eV_per_atom": -0.705, "structure_is_from": "Alexandria"}, {"formula": "RbRhS2", "space_group": "R-3m", "share_of_atoms": 0.111, "formation_energy_eV_per_atom": -0.904, "structure_is_from": "Alexandria"}], "energy_above_that_mixture_meV_per_atom": 12}, "notes_on_the_results": {"notes": ["Through its 4 S, Co shares edges with 2 Co and 2 Rh, and corners with 2 Co (Co–S–Co 107°) and 1 Rh. Through its 6 S, Rh shares edges with 2 Co and 4 Rh, and a corner with 1 Co. That count leaves out Rb.", "The formation energy is relative to bcc Rb, ferromagnetic fcc Co (lower in r²SCAN than its usual form), fcc Rh and orthorhombic S₈.", "In its magnetic order, a distortion strains the crystal by up to 1.4% and shifts atoms by up to 0.06 Å, which is averaged out in the structure that is given."]}, "run_times": {"relaxation_and_ground_state": ["The learned potential PET-OMat, first guess at the structure, which DFT may not use (12 atoms): 11 s on 4 vCPUs (Intel Xeon).", "r²SCAN single point, 2 runs (12 atoms): 18 s (40 k-points, spin-polarised) and 19 s (168 k-points, light settings) on 4 vCPUs (Intel Xeon).", "r²SCAN single point, 16 runs (spin-polarised): from 9 s (12 atoms, 192 k-points, light settings) to 2.4 min (48 atoms, 50 k-points, light settings) on 16 vCPUs, summing to 11 min.", "r²SCAN relaxation, 4 runs (7 steps): from 21 s (12 atoms, 168 k-points, spin-polarised) to 2.1 min (48 atoms, 24 k-points, spin-polarised) on 16 vCPUs (Intel Xeon), summing to 4.3 min.", "r²SCAN single point, 2 runs (24 atoms, 96 k-points, spin-polarised, light settings): 41 to 44 s each on 16 vCPUs (Intel Xeon).", "r²SCAN single point with band energies, 3 runs (24 atoms, 84 k-points, spin-polarised): from 67 s (bands at 15 k-points) to 2.7 min (bands at 156 k-points) on 16 vCPUs (Intel Xeon), summing to 5.8 min.", "Together these used 5.9 vCPU-hours."]}}